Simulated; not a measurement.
{"material": "amorphous Ti₉₂Hf₈ oxide", "nominal_atomic_percent": {"Hf": 2.67, "O": 66.67, "Ti": 30.67}, "how_its_cells_were_made": "The learned potential PET-MAD-S 1.6 cooled 6 melts of about 100 atoms (starting temperature 2800 to 3200 K) at 61 to 71 K/ps, with its pressure corrected to DFT's, to 45% of their starting temperature, and then to 300 K in a few ps. VASP, in r²SCAN+rVV10 without spin, then relaxed each glass's atoms and volume at 0 K. Springs kept the hot anions from pairing. So fast a quench leaves more disorder than a real glass has, and the composition may really crystallise or unmix.", "cell": "Number 5 of 6. One cell's values scatter about the glass's.", "atoms_in_the_cell": {"Hf": 2, "O": 66, "Ti": 31}, "structure": {"method": "A learned potential's quench, last relaxed in r²SCAN+rVV10 by our DFT code.", "cubic_cell_side_angstrom": 10.409, "positions_angstrom": {"Hf": [[3.55, 9.33, 3.25], [7.0, 1.77, 0.81]], "O": [[5.73, 2.11, 2.52], [2.23, 7.24, 7.16], [7.3, 1.99, 4.6], [7.17, 5.36, 5.75], [8.74, 6.83, 7.14], [3.73, 7.67, 1.76], [2.02, 10.24, 4.32], [0.3, 3.07, 3.12], [7.52, 10.01, 4.64], [2.76, 2.36, 9.35], [4.96, 3.58, 4.45], [5.05, 5.83, 3.16], [9.99, 0.12, 4.68], [10.29, 0.96, 0.02], [0.47, 0.6, 2.36], [0.5, 5.46, 6.3], [5.86, 10.38, 7.34], [7.08, 7.22, 2.34], [4.66, 0.33, 4.57], [9.45, 8.89, 2.51], [3.74, 5.38, 6.29], [0.14, 7.51, 0.38], [5.72, 7.25, 5.48], [5.92, 9.05, 0.09], [8.76, 2.61, 1.64], [6.5, 5.36, 8.3], [1.93, 3.75, 6.85], [1.57, 8.61, 2.39], [2.76, 4.87, 9.2], [0.3, 7.73, 4.95], [3.76, 4.28, 1.79], [7.38, 0.2, 2.09], [8.09, 2.89, 6.72], [7.34, 8.26, 8.29], [2.05, 5.12, 3.99], [6.45, 3.85, 0.83], [1.95, 5.86, 1.29], [10.32, 2.32, 5.48], [9.57, 4.82, 4.5], [1.43, 0.3, 7.87], [9.12, 9.4, 9.87], [3.3, 7.46, 4.29], [3.39, 1.73, 6.77], [3.61, 0.02, 1.66], [8.9, 0.3, 7.22], [2.79, 7.57, 9.48], [5.66, 9.1, 2.99], [2.31, 2.65, 4.65], [0.28, 5.98, 8.81], [3.78, 9.96, 8.98], [10.39, 2.27, 8.3], [3.35, 9.17, 6.53], [5.16, 1.46, 10.37], [5.63, 6.31, 0.29], [2.22, 2.21, 1.18], [7.16, 4.46, 3.44], [5.4, 3.23, 6.8], [0.6, 3.91, 0.33], [8.15, 7.4, 4.46], [7.83, 1.63, 9.39], [5.03, 7.58, 7.79], [1.59, 9.54, 10.37], [9.32, 5.39, 1.87], [8.36, 6.6, 10.12], [0.27, 8.68, 8.13], [8.67, 4.28, 9.64]], "Ti": [[2.05, 7.69, 0.67], [8.96, 4.01, 2.86], [3.83, 7.19, 6.05], [6.68, 3.54, 5.6], [0.49, 9.1, 3.84], [3.13, 5.93, 2.83], [0.37, 2.19, 1.33], [3.54, 0.83, 0.05], [0.88, 4.08, 5.04], [9.52, 6.46, 5.51], [0.98, 1.46, 4.13], [3.8, 3.51, 5.88], [5.45, 3.95, 2.48], [1.86, 2.13, 7.87], [8.73, 1.12, 5.62], [2.47, 3.97, 0.34], [6.28, 0.64, 3.61], [1.77, 5.57, 7.8], [9.2, 7.75, 8.85], [7.74, 8.82, 3.17], [6.97, 5.3, 10.02], [10.07, 0.17, 8.61], [0.02, 9.64, 0.93], [8.69, 2.89, 8.48], [5.65, 9.09, 8.66], [5.58, 7.8, 1.32], [10.04, 5.62, 0.17], [6.65, 6.28, 4.09], [2.25, 8.89, 8.25], [6.71, 6.78, 7.17], [4.36, 0.24, 6.41]]}}, "density": {"method": "The volume that VASP's r²SCAN+rVV10 gave after the learned potential's quench.", "known_error": "It was 4% from the measured density (root mean square) in 45 oxide glasses and dense films.", "g_per_cm3": 4.26}, "thermal_conductivity": {"method": "Calculated by the harmonic theory of Allen and Feldman, in r²SCAN+rVV10 without spin, by our plane-wave PAW DFT code. That relaxed the cell's atoms again at its volume, to 0.003 eV/Å, and found its force constants by perturbation theory, at 500 eV and Γ. They were interpolated to 4×4×4 wavevectors, with the long-ranged forces of the Born charges. A mode's diffusivity sums its couplings to the others by the heat flux, and we gave that sum's delta function a Gaussian's standard deviation of 1.3 meV, which is four spacings of the lower half of the modes. The modes have Bose–Einstein statistics, and the structure is frozen at every temperature. Anharmonicity, the long free paths of sound waves, any electrons' heat and a film's interfaces are left out.", "known_error": "It usually reads low, and it failed its check on films. For about 55 bulk oxide glasses at room temperature, it gave a median 0.8 of the measured value, and 0.65 to 1.1 for eight in ten. About a quarter of those were measured as diffusivities, which we multiplied by our own heat capacities. For 19 oxide and nitride films the median was 0.8 too, but that range was 0.5 to 1.6, and it predicted the changes between one laboratory's films no better than assuming none. In–Zn and In–Ga–Zn oxides read 0.45 to 0.75, and no oxide of Hf or Zr could be checked. Other temperatures are nearly unchecked, and the cold values can be much lower still, as Si₃N₄'s was at 100 K.", "at_300_k_w_per_m_k": 1.18, "along_x_y_and_z_at_300_k_w_per_m_k": [1.14, 1.23, 1.16], "by_temperature_w_per_m_k": {"100 K": 0.509, "150 K": 0.757, "200 K": 0.942, "250 K": 1.08, "300 K": 1.18, "400 K": 1.3, "500 K": 1.37, "600 K": 1.42}}, "dielectric_response": {"method": "Perturbation theory in r²SCAN+rVV10 by our DFT code, on a shifted 2×2×2 mesh, with the ions' part from the harmonic modes at Γ. One soft mode can dominate that part in a cell.", "known_error": "These weren't themselves checked against measurements. In 356 oxide cells both constants were a median 2% above those of a method in VASP, whose static constant erred by about 25% against measured oxides. That one was 1.6 to 1.8 times too high for five of nine films with much La or Zr, and only 0.4 to 0.6 of the four highest measured constants, those of Nb₂O₅, SrTa₂O₆, LaLuO₃ and a bismuth borate.", "electronic_dielectric_constant": 5.54, "static_dielectric_constant": 26.5, "mean_born_charges_e": {"Hf": 5.79, "O": -2.64, "Ti": 5.24}}, "run_times": ["r²SCAN+rVV10 relaxation, perturbation theory with a field and Allen–Feldman sums in our DFT code (99 atoms): 457 s on 16 vCPUs (AMD EPYC)."]}